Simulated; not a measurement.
{"material": "amorphous SiO₂/largely crystalline HfO₂ with an oxide layer of Sc", "family": "dipole layers between amorphous silica and largely crystalline hafnia", "design": {"dopant": "Sc", "codopant": null, "share": 50}, "added_cations_1e14_per_cm2": {"Sc": 7.26}, "method": "Learned potentials made this structure. NEP89 quenched the two films, and PET-MAD relaxed them, and then, with every mass set to 25 u, melted the middle of the stack at 5000 K, held it at 3200 K for 4.5 ps, cooled it to 1400 K in 9 ps and then to 100 K, and relaxed it. r²SCAN at 500 eV (PAW, Γ point, dipole correction) then relaxed it for up to 12 steps, towards 0.12 eV/Å. Atoms tagged 0 stayed where the potentials put them, and those tagged 2 moved as one body. The undoped stacks' and crystalline oxides' values were calculated beforehand in the DFT code, with the same PAW files. A threshold shift is the vacuum step of a blank, which is the same stack with a layer of HfO₂, less this stack's.", "check_against_measurements": "This method missed its check: for six elements, differences between mean shifts were 0.32 V off, where 0.25 was allowed and predicting no change gives 0.44. That supports a large change's direction, and not its size. The other quantities are unchecked. Measured with Sc alone, in other stacks: −0.05 V for a whole film of its oxide, with fixed charge taken out (Adachi et al., ECS Transactions 11(4), 157, 2007).", "limits": "There is no silicon channel, gate metal or fixed charge, and the layer was put at the interface by hand. The potentials have no explicit long-range electrostatics. PET-MAD's energies favour large dipoles more than r²SCAN's do, so it probably exaggerates differences between layers. The slab's free faces can set its gap. The melt's height is fixed by an assumed volume for each oxide, which the added thickness mostly repeats.", "note": "This is one small glass. Its step scatters from glass to glass by 0.6 to 1.2 V, depending on the layer, so only the mean of many is a prediction. A state's shares are as the DFT code divides it among the atoms, and another division would give other shares.", "zero_of_the_shifts": "The blank only adds HfO₂ to HfO₂, which should shift nothing, yet its vacuum step lies 0.26 ± 0.05 V from that of the stack with no layer, for an unknown cause. So the zero of these shifts is unsure by about that much, and those from the blank were mostly more negative than the measured ones. This layer's mean shift is negative from the blank and positive from the stack with no layer, so the calculation doesn't show which way it moves a threshold.", "threshold_shift_of_all_cells_V": {"mean": -0.062, "standard_error": 0.065, "cells": 127, "mean_from_the_stack_with_no_layer": 0.209}, "r2SCAN": {"vacuum_step_hafnia_less_silica_eV": -1.33, "slab_gap_eV": 4.307, "highest_filled_state_shares": {"O": 0.94, "Si": 0.02, "Hf": 0.02, "Sc": 0.01}, "lowest_empty_state_shares": {"O": 0.39, "Si": 0.0, "Hf": 0.6, "Sc": 0.01}, "threshold_shift_V": 0.379, "largest_force_left_eV_per_angstrom": 0.245, "dopants": {"Sc": {"effective_coordination_number": 4.52, "oxygen_bond_angstrom": 2.037, "share_of_its_oxygens_on_Si": 0.52, "share_of_its_oxygens_on_Hf": 0.48}}, "Si_O_Si_bridges": 41, "oxygens_on_one_Si": 14, "O_O_bonds": 0}, "structure_from_the_learned_potentials": {"cell_angstrom": [10.5, 10.5, 29.0], "elements": "O O O O Si O O Si O O O Si O O Si O O Si O O O O O O O O O O Si O Si O Si O O Si O Si O O O O Si O Si O O Si O O Si Si Si O O Si O O O O O Si Si O Si Si O Si Si Si O O O O O O O O O O Hf Hf Hf Hf Hf O Hf O O Hf Hf O O O O O O O O Hf O O O Hf Hf O Hf O O Hf Hf O Hf O O Hf O O O O O O Hf O O Hf Hf Hf O O Hf Hf Hf O Hf O O O O O O O O O Sc Sc Sc O O O Sc O O Sc O Sc O Sc O O Sc O O O", "tags": "01000010101100001000110010110110011101110110101010101000111111100011011021212121222121112212122222112212122111122221211112211211211122221111122111111111111111111111", "positions_angstrom": [[1.927, 1.31, 7.809], [7.692, 8.973, 10.187], [3.949, 4.829, 6.037], [0.362, 1.265, 5.688], [1.901, 1.433, 6.176], [4.692, 8.739, 5.553], [7.755, 5.982, 17.892], [2.369, 4.428, 6.167], [1.14, 4.19, 12.091], [0.579, 6.617, 7.611], [2.69, 8.877, 10.961], [4.158, 4.598, 15.171], [9.398, 4.539, 7.388], [5.057, 4.369, 8.238], [8.849, 8.543, 6.233], [2.846, 0.21, 5.661], [0.43, 9.159, 12.352], [0.757, 1.27, 8.925], [10.086, 7.746, 5.512], [2.122, 8.178, 6.032], [0.144, 1.791, 12.432], [10.355, 6.496, 11.878], [7.41, 8.107, 5.6], [7.438, 3.297, 8.614], [5.046, 2.409, 9.792], [5.612, 6.641, 6.847], [4.643, 7.799, 9.506], [5.399, 8.187, 11.893], [5.364, 5.053, 6.807], [8.761, 4.392, 11.428], [3.306, 2.318, 13.199], [6.166, 9.104, 7.671], [8.04, 3.655, 7.137], [10.261, 3.304, 14.558], [0.159, 5.098, 9.709], [8.904, 8.134, 9.433], [9.86, 1.13, 8.12], [0.441, 1.942, 14.051], [3.87, 3.685, 13.788], [0.692, 2.577, 9.889], [2.357, 2.89, 5.614], [5.165, 10.283, 9.906], [6.297, 1.283, 12.908], [6.804, 4.389, 6.326], [1.016, 2.753, 11.464], [1.598, 4.3, 7.623], [7.812, 8.037, 12.638], [5.981, 8.136, 6.364], [6.741, 10.408, 12.243], [1.528, 5.65, 5.413], [7.235, 4.032, 11.901], [9.491, 1.085, 6.533], [5.982, 3.627, 9.334], [8.904, 10.156, 6.082], [3.611, 9.394, 7.859], [0.962, 7.053, 6.094], [4.746, 5.958, 14.603], [10.426, 8.561, 9.87], [8.596, 6.602, 9.902], [1.276, 0.182, 10.038], [6.278, 4.511, 10.676], [6.911, 8.922, 11.644], [4.0, 7.802, 10.999], [8.875, 8.168, 7.807], [4.966, 9.235, 8.75], [0.256, 5.11, 8.126], [3.381, 6.475, 11.607], [9.565, 5.634, 10.77], [3.306, 9.262, 6.26], [1.041, 9.256, 10.879], [2.621, 2.253, 11.67], [8.444, 2.309, 6.313], [2.615, 6.61, 23.525], [2.596, 0.124, 19.893], [2.611, 1.361, 23.528], [7.836, 8.589, 17.879], [6.112, 9.05, 23.584], [0.938, 5.06, 18.091], [4.36, 1.4, 21.574], [2.622, 7.979, 19.584], [9.613, 5.239, 22.054], [4.363, 2.653, 23.158], [0.864, 7.902, 23.156], [9.371, 4.384, 18.109], [7.862, 7.903, 23.155], [0.903, 10.437, 17.891], [0.942, 6.786, 19.371], [9.528, 5.413, 19.856], [7.862, 1.403, 21.573], [0.863, 2.652, 23.156], [0.8, 1.237, 19.396], [2.613, 9.051, 23.587], [2.464, 9.488, 15.976], [0.864, 4.124, 21.768], [0.859, 1.402, 21.572], [2.613, 3.802, 23.585], [9.611, 6.607, 23.526], [7.86, 6.652, 21.571], [4.453, 5.67, 17.932], [2.797, 9.297, 17.979], [6.111, 6.609, 23.526], [9.613, 3.798, 23.579], [4.356, 0.303, 17.88], [2.615, 10.489, 22.059], [0.582, 9.762, 16.044], [6.112, 1.36, 23.528], [6.112, 5.239, 22.055], [8.439, 6.384, 14.398], [1.286, 7.66, 17.433], [8.005, 7.194, 19.555], [4.149, 1.498, 19.459], [7.862, 9.376, 21.768], [6.113, 10.489, 22.058], [9.613, 9.047, 23.579], [6.113, 3.801, 23.582], [7.997, 1.537, 19.377], [4.36, 6.65, 21.569], [4.565, 8.302, 17.887], [6.096, 5.571, 19.912], [7.612, 3.452, 19.058], [9.692, 5.512, 16.355], [4.362, 4.124, 21.768], [4.362, 7.901, 23.156], [7.21, 0.843, 17.623], [9.904, 2.468, 18.558], [7.863, 2.653, 23.156], [6.111, 9.56, 18.277], [6.148, 4.583, 18.07], [4.363, 9.374, 21.769], [2.733, 5.458, 19.927], [8.271, 7.334, 16.271], [4.44, 6.939, 19.494], [9.614, 10.489, 22.056], [0.866, 9.375, 21.769], [2.613, 5.238, 22.055], [7.862, 4.125, 21.767], [9.712, 8.458, 15.416], [4.903, 3.131, 18.694], [2.368, 2.527, 19.017], [6.179, 8.201, 19.816], [9.529, 0.34, 19.973], [9.613, 1.357, 23.528], [0.862, 6.65, 21.571], [10.423, 0.714, 14.929], [1.74, 5.953, 12.563], [8.693, 4.44, 14.802], [6.42, 6.77, 13.821], [7.052, 2.425, 12.056], [6.99, 4.679, 13.348], [5.189, 3.727, 16.131], [6.516, 2.143, 16.219], [2.75, 4.74, 16.035], [6.569, 1.405, 14.467], [9.802, 7.777, 13.392], [6.131, 0.448, 19.89], [2.901, 4.324, 18.234], [7.788, 3.679, 16.502], [3.945, 1.105, 10.507], [1.035, 6.712, 14.237], [2.112, 1.838, 14.161], [1.163, 6.093, 16.128], [4.6, 1.368, 12.686], [6.6, 7.809, 15.482], [9.823, 7.919, 19.557]]}, "structure_after_r2SCAN": {"cell_angstrom": [10.5, 10.5, 29.0], "elements": "O O O O Si O O Si O O O Si O O Si O O Si O O O O O O O O O O Si O Si O Si O O Si O Si O O O O Si O Si O O Si O O Si Si Si O O Si O O O O O Si Si O Si Si O Si Si Si O O O O O O O O O O Hf Hf Hf Hf Hf O Hf O O Hf Hf O O O O O O O O Hf O O O Hf Hf O Hf O O Hf Hf O Hf O O Hf O O O O O O Hf O O Hf Hf Hf O O Hf Hf Hf O Hf O O O O O O O O O Sc Sc Sc O O O Sc O O Sc O Sc O Sc O O Sc O O O", "tags": "01000010101100001000110010110110011101110110101010101000111111100011011021212121222121112212122222112212122111122221211112211211211122221111122111111111111111111111", "positions_angstrom": [[1.927, 1.31, 7.809], [7.719, 9.028, 10.164], [3.949, 4.829, 6.037], [0.362, 1.265, 5.688], [1.901, 1.433, 6.176], [4.692, 8.739, 5.553], [8.205, 6.292, 17.849], [2.369, 4.428, 6.167], [1.15, 4.236, 12.071], [0.579, 6.617, 7.611], [2.703, 8.772, 10.905], [4.303, 4.75, 15.079], [9.398, 4.539, 7.388], [5.057, 4.369, 8.238], [8.849, 8.543, 6.233], [2.846, 0.21, 5.661], [0.506, 9.287, 12.275], [0.757, 1.27, 8.925], [10.086, 7.746, 5.512], [2.122, 8.178, 6.032], [0.263, 1.792, 12.501], [10.454, 6.571, 11.804], [7.41, 8.107, 5.6], [7.438, 3.297, 8.614], [5.091, 2.427, 9.802], [5.612, 6.641, 6.847], [4.698, 7.779, 9.47], [5.437, 8.248, 11.841], [5.364, 5.053, 6.807], [8.822, 4.439, 11.432], [3.412, 2.404, 13.176], [6.166, 9.104, 7.671], [8.04, 3.655, 7.137], [10.404, 3.325, 14.586], [0.187, 5.09, 9.703], [8.92, 8.168, 9.426], [9.86, 1.13, 8.12], [0.591, 1.957, 14.118], [3.983, 3.777, 13.75], [0.685, 2.546, 9.93], [2.357, 2.89, 5.614], [5.136, 10.285, 9.908], [6.356, 1.341, 12.919], [6.804, 4.389, 6.326], [1.059, 2.775, 11.493], [1.598, 4.3, 7.623], [7.866, 8.104, 12.596], [5.981, 8.136, 6.364], [6.788, 10.46, 12.251], [1.528, 5.65, 5.413], [7.297, 4.08, 11.903], [9.491, 1.085, 6.533], [6.002, 3.658, 9.344], [8.904, 10.156, 6.082], [3.611, 9.394, 7.859], [0.962, 7.053, 6.094], [4.863, 6.094, 14.464], [10.447, 8.613, 9.82], [8.634, 6.638, 9.911], [1.38, 0.183, 9.989], [6.324, 4.541, 10.681], [6.938, 8.983, 11.62], [4.067, 7.773, 10.965], [8.875, 8.168, 7.807], [4.966, 9.235, 8.75], [0.256, 5.11, 8.126], [3.507, 6.415, 11.554], [9.621, 5.674, 10.764], [3.306, 9.262, 6.26], [1.105, 9.263, 10.806], [2.687, 2.337, 11.668], [8.444, 2.309, 6.313], [3.033, 7.093, 23.43], [3.091, 0.558, 19.778], [3.029, 1.844, 23.432], [8.243, 8.899, 17.721], [6.531, 9.534, 23.488], [1.307, 5.422, 18.055], [4.778, 1.884, 21.478], [2.911, 8.405, 19.084], [10.032, 5.722, 21.958], [4.782, 3.137, 23.062], [1.282, 8.386, 23.06], [9.766, 4.74, 18.096], [8.28, 8.386, 23.06], [1.351, 10.788, 17.829], [1.206, 7.231, 19.241], [9.956, 5.868, 19.78], [8.28, 1.886, 21.477], [1.282, 3.136, 23.061], [1.229, 1.626, 19.295], [3.032, 9.534, 23.492], [2.677, 9.513, 15.987], [1.283, 4.608, 21.672], [1.277, 1.885, 21.476], [3.032, 4.285, 23.49], [10.03, 7.09, 23.43], [8.279, 7.136, 21.475], [4.843, 6.114, 17.789], [3.346, 9.926, 17.8], [6.53, 7.093, 23.43], [10.032, 4.282, 23.483], [4.895, 0.901, 17.656], [3.034, 10.972, 21.963], [0.758, 9.75, 16.179], [6.531, 1.844, 23.432], [6.531, 5.722, 21.959], [8.666, 6.469, 14.329], [0.795, 7.856, 17.231], [8.384, 7.598, 19.467], [4.607, 1.964, 19.385], [8.281, 9.859, 21.672], [6.531, 10.973, 21.962], [10.032, 9.53, 23.483], [6.532, 4.284, 23.487], [8.43, 1.968, 19.294], [4.779, 7.134, 21.473], [5.044, 8.821, 17.802], [6.49, 6.048, 19.787], [8.036, 3.872, 19.008], [9.96, 5.548, 16.219], [4.781, 4.607, 21.673], [4.781, 8.384, 23.06], [7.68, 1.228, 17.561], [10.322, 2.846, 18.479], [8.282, 3.137, 23.061], [6.628, 9.971, 18.208], [6.528, 4.981, 17.948], [4.781, 9.857, 21.673], [3.143, 5.97, 19.82], [8.592, 7.498, 16.147], [4.81, 7.378, 19.347], [10.033, 10.972, 21.96], [1.285, 9.858, 21.674], [3.032, 5.722, 21.96], [8.281, 4.609, 21.671], [9.804, 8.741, 15.153], [5.312, 3.643, 18.76], [2.797, 2.931, 18.916], [6.607, 8.663, 19.754], [9.96, 0.771, 19.89], [10.032, 1.84, 23.433], [1.28, 7.133, 21.476], [10.648, 0.746, 15.042], [1.824, 6.0, 12.48], [8.856, 4.512, 14.749], [6.614, 6.827, 13.823], [7.125, 2.475, 12.068], [7.112, 4.736, 13.354], [5.254, 3.911, 16.125], [6.541, 2.326, 16.226], [2.939, 4.98, 15.979], [6.591, 1.496, 14.49], [9.912, 7.926, 13.286], [6.542, 0.908, 19.808], [3.273, 4.742, 18.148], [7.797, 3.96, 16.415], [3.951, 1.154, 10.483], [1.184, 6.864, 14.127], [2.269, 1.899, 14.181], [1.326, 6.264, 16.001], [4.675, 1.433, 12.663], [6.82, 7.785, 15.524], [10.151, 8.396, 19.658]]}, "run_times": ["melt and quench of 2 cells with the learned potential PET-MAD, 64 runs (164 atoms): 3,988 to 5,623 s each on 4 vCPUs (AMD EPYC).", "r²SCAN relaxation, 127 runs (164 atoms): 100 to 1,087 s each on 16 vCPUs (AMD EPYC, Intel Xeon).", "HSE06 single point, 4 runs (164 atoms): 388 to 533 s each on 16 vCPUs (AMD EPYC)."]}